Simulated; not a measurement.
{"material": "A monolayer of SnTe, of SnS's type", "series": ["A monolayer of SnTe: the biaxial strain changes", "A monolayer of SnTe: the strain along x (with y held) changes", "A monolayer of SnTe: the strain along y (with x held) changes", "Monolayers of SnS's type, with X and Te: the element X changes", "Monolayers of SnS's type, with Sn and X: the element X changes", "Monolayers of SnS's type, with X and Te above, Sn and Te below: the element X changes", "Monolayers of SnS's type, with Sn and Te above, X and Te below: the element X changes", "Monolayers of SnS's type, with Sn and X above, Sn and Te below: the element X changes"], "method": "Plane-wave PAW DFT in VASP, with static nuclei and a dipole correction, for a free-standing layer. It's relaxed in r²SCAN+rVV10 at 500 eV and 10×10 k-points, and everything is relaxed again in each of r²SCAN, PBEsol and LDA. In r²SCAN+rVV10 and r²SCAN, in which some of its forms have small gaps, the energies of its path and forms are instead from single points on those structures, with 20×20 k-points. The search's forms have no such points. The polar form's lattice is relaxed. HSE06 gives single points on the r²SCAN+rVV10 structures, at 500 eV and 10×10 k-points. Levels are generalised Kohn–Sham ones, on the mesh and the lines of symmetry, or for HSE06 on its mesh and at the main method's edges and valleys. Spin–orbit coupling is left out unless it's named, and starts with spin were tried in r²SCAN+rVV10. The layer's type of structure is assumed, and it may never have been made in that form. The polar form is tested by shaking it and relaxing it again without symmetry, in one cell. A reversal is the same in every cell, on the polar form's lattice. Its path is a climbing-image elastic band without symmetry, by way of the lowest of several forms that lie midway between the polarities. Any other of those that lies under that band's top gets a band too, and the lowest top, to within 1%, is the barrier. It's tested for a lower way beside it, by its curvatures or, if it's a midway form, by a shake. HSE06's barrier is only the highest of its energies at the summits and wells of r²SCAN+rVV10's path, and not its own saddle's. Real layers switch by nuclei and moving walls, so the barrier gives no coercive field or Curie temperature. The FFT grids are set by hand, so that compared runs share them, and VASP warns wherever one is under its accurate size.", "definitions": "The layer has two puckered planes, in a rectangular cell of 4 atoms. Its polar shift is the metals' along x (armchair), against the chalcogens that they face across the layer. The polarisation is the dipole per area, from Berry phases on the straight way from no shift, and the effective charge is a metal's share of that dipole over the shift. The barrier is the top of the path over the polar form, with that form's lattice held. A free lattice could instead turn its polar axis by way of the form with the shift along the diagonal, which lies far lower.", "known_errors": ["Against measurements, r²SCAN+rVV10's mean absolute error, as a share of their mean, is 0.4% for lattice constants (16 values; 8% in changes between like cases, with 15 of 16 the right way; mark met); 21% for polar displacements in the types of NbOI₂ and CuInP₂S₆ (8 values, mostly too low; 33% in changes between like cases, with 5 of 5 the right way; mark missed); 5% for the metals' pairing in NbOI₂'s type (3 values, mostly too high; 16% in changes between like cases, with 3 of 3 the right way; mark met); and it's right on whether one cell is polar, antipolar or centred for 17 of 17 compounds (mark met). The marks are our own, and were set beforehand. Nearly all those measurements are of bulk crystals, and some at room temperature. They don't include the lattices of SnS, SnSe, GeS or GeSe, on which the methods differ far more.", "Polarisations and barriers weren't checked against measurements. In an early sample of these monolayers, r²SCAN+rVV10's barriers differ from the RPA's by 4.6% (4 cases, mostly above, and 8% at worst). A barrier depends steeply on the lattice. Repeats with other shakes and four times the search found no lower form, and moved the relaxed barriers by up to 0.2 meV a cell in SnS, GeSe and In₂Se₃, and 2.5 meV (0.9%) in CuInP₂S₆.", "In an early sample, Quantum ESPRESSO differs from VASP by 0.1% (2 cases, mostly below, and 0.8% at worst) in the polarisation, and 3.0% (2 cases, and 47% at worst) in the barrier. Each such percentage is the sum of the differences' sizes over the sum of the values'. A later case can differ by more than the sample's worst.", "Band edges and gaps weren't checked against measurements. These methods' gaps, HSE06's included, are usually under a free layer's quasiparticle gap."], "verdict": {"r²SCAN+rVV10": "The polar form is a local minimum.", "r²SCAN": "The polar form is a local minimum.", "PBEsol": "It has no polar well of 0.1 meV a cell or more.", "LDA": "It has no polar well of 0.1 meV a cell or more.", "methods_agree_on_whether_it_has_a_stable_polar_form": "no"}, "form_relaxed_from_a_polar_start": {"r²SCAN+rVV10": {"lattice_A": [4.605, 4.501], "thickness_A": 3.04, "polar_shift_A": 0.221}, "r²SCAN": {"lattice_A": [4.689, 4.505], "thickness_A": 3.0, "polar_shift_A": 0.289}, "PBEsol": {"lattice_A": [4.473, 4.473], "thickness_A": 3.15, "polar_shift_A": 0.0}, "LDA": {"lattice_A": [4.436, 4.436], "thickness_A": 3.12, "polar_shift_A": 0.001}, "r²SCAN+rVV10_bonds_A": ["Sn: 1 Te at 2.90, 2 Te at 3.07, 2 Te at 3.38"], "polarisation_pC_per_m": {"r²SCAN+rVV10": 224.0, "r²SCAN": 269.0}, "effective_charge_e": {"r²SCAN+rVV10": 6.6, "r²SCAN": 6.1}, "gap_eV": {"r²SCAN+rVV10": 0.918, "r²SCAN": 1.029, "PBEsol": 0.546, "PBEsol with spin–orbit coupling": 0.428, "LDA": 0.502}, "valence_and_conduction_edges_against_the_vacuum_above_eV": {"r²SCAN+rVV10": [-4.209, -3.29], "r²SCAN": [-4.288, -3.259], "PBEsol": [-3.985, -3.439], "PBEsol with spin–orbit coupling": [-3.949, -3.521], "LDA": [-4.096, -3.594]}, "their_places": {"r²SCAN+rVV10": ["0.80 of the way from Γ to X", "0.83 of the way from Γ to Y"], "PBEsol with spin–orbit coupling": ["0.80 of the way from Γ to Y", "0.80 of the way from Γ to X"]}}, "other_forms'_energies_on_that_lattice_meV_per_cell": {"with no polar shift": {"r²SCAN+rVV10": 14.05, "r²SCAN": 38.12, "PBEsol": 0.0, "LDA": 0.0}, "with the shift turned along y": {"r²SCAN+rVV10": 10.37, "r²SCAN": 30.02}, "with the cell's two metals shifted opposite ways": {"r²SCAN+rVV10": "relaxes to no shift", "r²SCAN": 38.1, "PBEsol": "relaxes to no shift", "LDA": "relaxes to no shift"}, "relaxed from a start with the two planes slid opposite ways, and the metals close together between the chalcogens": {"r²SCAN+rVV10": 154.06, "r²SCAN": 131.26, "PBEsol": 251.1, "LDA": 257.55}}, "other_forms'_energies_on_their_own_lattices_meV_per_cell": {"with no polar shift": {"r²SCAN+rVV10": 6.69, "r²SCAN": 16.2, "PBEsol": 0.0, "LDA": 0.0}, "with the shift along the diagonal": {"r²SCAN+rVV10": 2.61, "r²SCAN": 7.18, "PBEsol": "relaxes to no shift", "LDA": "relaxes to no shift"}}, "reversal_with_the_lattice_held": {"methods_agree_that_the_top_is_above_the_polar_form": "yes", "route": {"r²SCAN+rVV10": "By the form with the shift turned along y, which is its top to within 0.5 meV.", "r²SCAN": "By the form with the shift turned along y, which is its top to within 0.5 meV."}, "r²SCAN+rVV10_path": {"note": "The second half is the first one's image.", "distance_over_all_atoms_A": [0.0, 0.06, 0.12, 0.18, 0.23, 0.29], "energy_meV_per_cell": [0.0, 1.6, 5.3, 8.2, 9.9, 10.4], "polar_shift_A": [0.22, 0.19, 0.14, 0.1, 0.05, 0.0], "bonds_at_the_top_A": ["Sn: 1 Te at 2.89, 2 Te at 3.11, 2 Te at 3.34"], "largest_force_left_at_the_top_eV_per_A": 0.001}}, "other_forms_in_larger_cells": {"search": "The learned potential PET-MAD relaxed 96 shaken starts in cells of 1×1, 2×1, 1×2, 3×1 and 2×2, on the polar form's lattice. r²SCAN+rVV10 then roughly relaxed its lowest other forms, which can lead back to one that is listed above.", "r²SCAN+rVV10": [{"cell": "2×2", "energy_over_the_polar_form_meV_per_cell": 0.0, "space_group_within_0.1_A": "Pmn2_1", "size_of_its_step_V": 0.0, "thickness_A": 3.05}, {"cell": "2×2", "energy_over_the_polar_form_meV_per_cell": 17.0, "space_group_within_0.1_A": "Cmm2", "size_of_its_step_V": 0.0, "thickness_A": 3.07}]}, "r²SCAN+rVV10_structure_relaxed_from_a_polar_start": {"cell_A": [[4.6051, 0.0, 0.0], [0.0, 4.5005, 0.0], [0.0, 0.0, 18.0]], "fractional_positions": {"Sn": "0.0664 0.0000 0.5761; 0.5664 0.5000 0.4239", "Te": "0.5184 0.5000 0.5844; 0.0184 0.0000 0.4156"}}, "run_times": ["r²SCAN+rVV10 relaxation in VASP, 4 runs (4 to 16 atoms): 416 to 2,200 s each on 32 vCPUs (AMD EPYC).", "r²SCAN+rVV10 relaxation in VASP, 8 runs (4 atoms): 246 to 959 s each on 16 vCPUs (AMD EPYC, Intel Xeon).", "r²SCAN+rVV10 single point and bands in VASP (4 atoms): 83 s on 32 vCPUs (Intel Xeon).", "r²SCAN+rVV10 relaxation in VASP (4 atoms): 478 s on 8 vCPUs (AMD EPYC).", "r²SCAN+rVV10 elastic band in VASP (4 atoms): 852 s on 32 vCPUs (AMD EPYC).", "r²SCAN+rVV10 Berry phases in VASP (4 atoms): 403 s on 32 vCPUs (AMD EPYC).", "r²SCAN+rVV10 single points in VASP, 11 runs (4 atoms): 130 to 288 s each on 32 vCPUs (AMD EPYC, Intel Xeon).", "r²SCAN+rVV10 single points in VASP, 2 runs (4 to 16 atoms): 104 to 1,753 s each on 16 vCPUs (AMD EPYC, Intel Xeon).", "r²SCAN relaxation in VASP, 8 runs (4 atoms): 307 to 834 s each on 16 vCPUs (AMD EPYC, Intel Xeon).", "r²SCAN single point and bands in VASP (4 atoms): 215 s on 32 vCPUs (AMD EPYC).", "r²SCAN relaxation in VASP (4 atoms): 312 s on 8 vCPUs (AMD EPYC).", "r²SCAN elastic band in VASP (4 atoms): 868 s on 32 vCPUs (AMD EPYC).", "r²SCAN Berry phases in VASP (4 atoms): 365 s on 32 vCPUs (AMD EPYC).", "r²SCAN single points in VASP, 11 runs (4 atoms): 122 to 576 s each on 32 vCPUs (AMD EPYC, Intel Xeon).", "r²SCAN single points in VASP (4 atoms): 107 s on 16 vCPUs (Intel Xeon).", "PBEsol relaxation in VASP, 6 runs (4 atoms): 38 to 445 s each on 8 vCPUs (AMD EPYC).", "PBEsol single point and bands in VASP (4 atoms): 52 s on 16 vCPUs (Intel Xeon).", "PBEsol single point and bands with spin–orbit coupling in VASP (4 atoms): 301 s on 32 vCPUs (AMD EPYC).", "PBEsol relaxation in VASP (4 atoms): 228 s on 16 vCPUs (AMD EPYC).", "LDA relaxation in VASP, 6 runs (4 atoms): 48 to 412 s each on 8 vCPUs (AMD EPYC).", "LDA single point and bands in VASP (4 atoms): 62 s on 16 vCPUs (AMD EPYC).", "LDA relaxation in VASP (4 atoms): 237 s on 16 vCPUs (AMD EPYC).", "HSE06 single point in VASP, 3 runs (4 atoms): 2,706 to 4,556 s each on 32 vCPUs (AMD EPYC, Intel Xeon).", "r²SCAN+rVV10 single points with spin in VASP, 2 runs (4 atoms): 284 to 453 s each on 16 vCPUs (AMD EPYC).", "HSE06 Berry phases in VASP (4 atoms): 6,154 s on 16 vCPUs (AMD EPYC).", "a search for other forms with the learned potential PET-MAD (16 atoms): 64 s on 16 vCPUs (AMD EPYC)."]}